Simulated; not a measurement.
{"material": "amorphous Si₀.₉Al₀.₁O₁.₉₅ on GaSb", "family": "amorphous insulators on silicon, germanium and other cubic channels", "design": {"channel": "GaSb", "host": "Si", "guest": "Al", "share": 0.1, "nitrogen": 0}, "what": "band alignment of amorphous Si₀.₉Al₀.₁O₁.₉₅ and GaSb(001), as the mean of 10 stacks", "method": "A stack is periodic, with two abrupt interfaces on GaSb(001), and has no native oxide, interlayer, hydrogen or fixed charge. Both of the channel's faces end in Ga. The insulator has just enough extra anions to take the electrons of the faces' cut bonds. The insulator was melted and quenched between the faces by the learned potential PET-MAD, with every mass set to 25 u, under restraints that keep the channel whole, its back bonds free of anions, the anions apart and the film unpolarised. Then r²SCAN relaxed it for up to about eight steps at one k-point, with the channel's inner planes held, and lined up the two sides by the potentials at their atoms. The insulator's edges are medians over 6 cells of the glass alone, which PET-MAD quenched and r²SCAN relaxed. They are from PBE0 with 1/ε∞ of exact exchange, in one snapshot of PET-MAD's zero-point and 300 K vibrations. The channel's edges are HSE06's at r²SCAN's lattice, with the valence edge raised as spin–orbit coupling raises r²SCAN's. The code is our DFT code, but for the channel's lattice and spin–orbit shift and the glass's ε∞, which are VASP's. The optical permittivity is from r²SCAN in VASP.", "check_against_measurements": {"summary": "This method failed its check, against internal photoemission from one group on 12 channels and photoemission from seven groups on silicon. Between channels, a change in the insulator's conduction edge over the channel's valence edge was 0.68 eV off (root mean square), where 0.5 was allowed and predicting no change gives 0.70. A change of insulator was 0.69 eV off for electrons, against 0.64, and 0.87 for holes, against 0.92. Without silica, both were about twice as far off as predicting no change. Against internal photoemission, the conduction edges of insulators other than silica lay 0.5 eV too low on silicon, on average, and 0.5 eV too high on germanium. Barriers for holes were 0.7 eV too high on average, and Al₂O₃'s and HfO₂'s on silicon 0.9 to 2.3 eV too high. Nine of the alloy channels weren't compared, SiGe among them. The channel's gap, which the barrier for electrons subtracts, is unchecked, as are the density, the permittivity and the bonds.", "properties": {}}, "caveats": ["The potential feels no long-range field, and it sets where the ions near the interface end up, and so the interface's dipole. Melting eight pairs again in r²SCAN moved their mean barriers by up to 0.7 eV, and the standard errors leave that out.", "A stack has a gap if r²SCAN gives it over 0.3 eV at its one k-point. The others are averaged in, and the mean is unsound if they are the majority.", "By our own rule, a cell is partly crystallised if its cations' strongest Bragg peak is over half a perfect crystal's. Glassy ones have 0.15 to 0.4 of it, and some lie between.", "The hybrid's gaps of these glasses can miss those of real films by about 2 eV either way. Silica's is 9.9 eV against a measured 8.9 (Afanas'ev and Stesmans, 2000)."], "percent_of_stacks_with_a_gap": 60.0, "channel_gap_ev": 0.516, "values": {"electron_barrier_ev": 4.138, "hole_barrier_ev": 4.665, "insulator_gap_ev": 9.319, "density_g_cm3": 2.259, "optical_permittivity": 2.162}, "standard_errors_of_sampling": {"electron_barrier_ev": 0.135, "hole_barrier_ev": 0.142, "insulator_gap_ev": 0.157, "density_g_cm3": 0.031, "optical_permittivity": 0.019}, "standard_deviation_between_stacks_ev": 0.357, "with_the_glass_edges_from": {"r2scan": {"electron_barrier_ev": 2.912, "hole_barrier_ev": 2.023}, "hse06": {"electron_barrier_ev": 3.15, "hole_barrier_ev": 2.904}, "dielectric_dependent_pbe0_at_rest": {"electron_barrier_ev": 4.222, "hole_barrier_ev": 4.863}}, "partly_crystallised_but_counted_with_the_rest": {"stacks": "0 of 10", "cells_of_the_glass": "0 of 6"}, "definitions": "The barrier for holes is the channel's valence edge less the insulator's, and that for electrons is the insulator's conduction edge less the channel's. By our own rule, the glass's valence edge passes over one filled level for every 20 anions, which in oxides usually puts it 0.2 to 0.7 eV under the highest, and with nitrogen can put it further. Its conduction edge passes over up to as many empty levels that are spread over fewer than ten atoms.", "run_times": ["r²SCAN and HSE06 on the channel's crystal in our DFT code (8 atoms): 64 s on 16 vCPUs (AMD EPYC).", "melt, quench and vibrations of the glass with PET-MAD, 6 runs (118 atoms): 2,426 to 2,746 s each on 4 vCPUs (AMD EPYC).", "r²SCAN relaxation of the glass in our DFT code, 6 runs (118 atoms): 82 to 181 s each on 16 vCPUs (AMD EPYC, Intel Xeon).", "levels of the glass in our DFT code, once with HSE06 and twice with dielectric-dependent PBE0, 6 runs (118 atoms): 219 to 574 s each on 16 vCPUs (AMD EPYC, Intel Xeon).", "melt and quench of the insulator on the channel with PET-MAD, 10 runs (277 atoms): 656 to 2,499 s each on 16 vCPUs (AMD EPYC, Intel Xeon).", "r²SCAN relaxation of the stack in our DFT code, 10 runs (277 atoms): 519 to 1,023 s each on 16 vCPUs (Intel Xeon)."]}